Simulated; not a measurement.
{"formula": "AcCrPuO6", "space_group": "P-31c", "property": "relaxed structure and formation energy", "method": {"name": "r²SCAN", "program": "dft", "known_error": "On compounds of Pa to Cm in our tests, with or without rVV10, it missed over 50 measured formation enthalpies by 0.07 to 0.08 eV per atom and 147 volumes by 2.2% on average."}, "notes": ["A learned potential took the relaxation's first steps, and DFT finished it. No distortion of lower symmetry was looked for, except any that an order of spins or orbitals brings, so the crystal may be unstable against one.", "The values with spin–orbit coupling rest on a further run, with no atom moved and the spins started along c. All the others leave it out. With Pa to Cm we haven't tested the coupling's effect on the formation energy against measurement, and it can differ much between functionals and between programs.", "The hull is built from a list of measured and predicted phases of these elements, in the same method. Most of those were relaxed by a learned potential and then loosely by DFT, which in a few left the potential's cell as it was.", "In our tests the cohesive energies of 22 transition metals missed by 0.4 eV per atom on average, and a compound carries its elements' errors in proportion.", "In our tests the cohesive energies of Th to Cm missed by up to 1 eV per atom.", "The density takes Pu's mass number as 244.", "Our list of phases has no other structure of this formula, so none was compared.", "A partly filled 5f shell has several states in r²SCAN, and a calculation can end in one that is up to 0.1 eV per atom above the lowest, with another gap and another ranking of the magnetic orders.", "The moments on plutonium are the spins alone, without the orbital moment, which opposes the spin and is usually as large or larger. The real moments on plutonium, and their order, may be quite different, or they may vanish.", "Actinium and plutonium have no stable isotopes, so this crystal is radioactive.", "With spin–orbit coupling a gap in r²SCAN is usually too narrow, so it needn't be nearer the real one than the gap without.", "r²SCAN can choose the wrong magnetic order, or give one to a crystal that really has none."], "caution": "Some of these results are doubtful; see the notes after them.", "structure": {"cell": {"a": 5.321, "c": 10.864}, "sites": [["Cr", "2c", "1/3", "2/3", 0.25], ["Ac", "2b", 0, 0, 0], ["Pu", "2d", "2/3", "1/3", 0.25], ["O", "12i", 0.0154, 0.3755, 0.1473]], "relaxed_in": "r²SCAN", "before_relaxation": {"source": "a calculated one from the Alexandria database", "space_group": "P-31c", "cell": {"a": 5.403, "c": 10.836}, "sites": [["Cr", "2c", "1/3", "2/3", 0.25], ["Ac", "2b", 0, 0, 0], ["Pu", "2d", "2/3", "1/3", 0.25], ["O", "12i", 0.0069, 0.3696, 0.1463]]}}, "values": {"formation_energy_eV_per_atom": -2.943, "energy_above_hull_meV_per_atom": 164, "cohesive_energy_eV_per_atom": 5.98, "band_gap_eV": 0.52, "gap_is_direct": false, "least_direct_gap_eV": 0.54, "density_g_per_cm3": 7.72, "volume_Å3_per_atom": 14.8, "magnetic_order": "ferromagnetic", "kind_of_order_is_decided_in_this_method": false, "net_moment_μB_per_formula_unit": 5.0, "formation_energy_with_spin_orbit_eV_per_atom": -2.987, "band_gap_with_spin_orbit_eV": 0.37, "dimensions_of_bonding": 3, "is_polar": false, "nearest_neighbours_Å": {"Cr–O": 1.97, "Pu–O": 2.08, "Ac–O": 2.53}, "neighbours": {"Cr": "6 O at 1.97 Å [CrO₆ octahedron, angles 84 to 94°]", "Ac": "6 O at 2.53 Å [AcO₆ octahedron, angles 84 to 96°]", "Pu": "6 O at 2.08 Å [PuO₆ octahedron, angles 79 to 94°]", "O": "1 Cr at 1.97 Å, 1 Pu at 2.08 Å and 1 Ac at 2.53 Å"}, "shortest_distances_of_other_pairs_Å": {"Cr–Pu": 3.07}, "lowest_mixture_of_other_formulas": [{"formula": "AcCrO4", "space_group": "P2_1/c", "share_of_atoms": 0.667, "formation_energy_eV_per_atom": -2.87, "structure_is_by_analogy": true}, {"formula": "PuO2", "space_group": "Fm-3m", "share_of_atoms": 0.333, "formation_energy_eV_per_atom": -3.581, "structure_is_from": "the Materials Project"}], "energy_above_that_mixture_meV_per_atom": 164}, "notes_on_the_results": {"notes": ["Through its 6 O, Cr shares edges with 3 Pu, and corners with 6 Ac. Through its 6 O, Ac shares corners with 6 Cr and 6 Pu. Through its 6 O, Pu shares edges with 3 Cr, and corners with 6 Ac.", "The formation energy is relative to antiferromagnetic bcc Cr, fcc Ac, distorted δ-Pu (not its usual form, antiferromagnetic in r²SCAN, unlike the real metal) and O₂ molecules.", "The magnetic order is undecided, since the lowest states are too close to rank with confidence.", "The gap depends on the order: in r²SCAN and on the same k-points, another state, with opposed spins and no net moment, has a gap that is 0.06 eV wider.", "The band gap is indirect, from Γ to M. Both edges of the gap belong to the majority spin. The least direct gap within one spin lies at Γ. r²SCAN puts the filled 5f levels of plutonium too high and the empty ones too low, so the real gap may be much wider than r²SCAN's, as it was by 1.5 to 2 eV in our tests of three dioxides.", "Spin–orbit coupling changes the gap by at most a third, and on average narrows the direct gaps by under a third of the least one, so the bands are taken not to be inverted by it.", "A run with spin–orbit coupling can settle in several states, so it was started both afresh and from the saved density of a run without the coupling. The start from the density gives the values with the coupling, since it ended 39 meV per Pu atom below the fresh start, which had no gap, or one under 0.05 eV. A further start, from very small moments on Pu, ended no lower. These starts can't rule out a still lower state. Each run that read the density was on the DFT code, and its time includes a repeat of the run that saved it."]}, "run_times": {"relaxation_and_ground_state": ["The learned potential PET-OMat, first guess at the structure, which DFT may not use (18 atoms): 7 s on 4 vCPUs (AMD EPYC).", "r²SCAN single point, 11 runs (18 atoms): from 26 s (75 k-points, light settings) to 86 s (48 k-points, spin-polarised) on 4 vCPUs (Intel Xeon), summing to 12 min.", "r²SCAN single point, 26 runs (spin-polarised): from 24 s (18 atoms, 75 k-points, light settings) to 5.4 min (36 atoms, 48 k-points, light settings) on 16 vCPUs, summing to 43 min.", "r²SCAN relaxation, 2 runs (spin-polarised): 89 s (18 atoms, 75 k-points, 6 steps) and 7.0 min (36 atoms, 32 k-points, 8 steps) on 16 vCPUs (Intel Xeon).", "r²SCAN single point with band energies, 3 runs (18 atoms, spin-polarised): from 27 s (75 k-points, bands at 13 k-points) to 53 s (192 k-points, bands at 69 k-points) on 16 vCPUs (Intel Xeon), summing to 2.0 min.", "r²SCAN+SOC single point with band energies, 4 runs (18 atoms, 75 k-points): from 54 s to 15 min (both of those: bands at 13 k-points) on 16 vCPUs, summing to 26 min.", "Together these used 22 vCPU-hours."]}}